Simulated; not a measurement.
{"formula": "HgCd3Te4", "space_group": "I-42m", "property": "point defect", "of": {"defect": "Te on Hg's site"}, "method": {"name": "DD-RSH-CAM supercell at one k-point, with the atoms held where r²SCAN+rVV10 left them after a search in PBEsol, and corrected for its size", "program": "VASP 6.6.1, with our DFT code for the band gap and the permittivities, and pydefect 0.10.1 for the correction", "known_error": "This sort of defect wasn't checked systematically, but donors' levels deeper than 0.1 eV were 0.4 eV from measured ones on average, and anion vacancies' 0.2 eV."}, "notes": ["Charges from +4 to −2 were calculated, in a supercell of 48 atoms whose images lie 12.2 Å apart. There, at one mean-value k-point, away from Γ, VASP relaxed 24 defect structures with PBEsol, and then, with r²SCAN+rVV10, the best at each charge that the defect held. A relaxation stops, often at its first step in the second functional, once it is predicted to gain under 4 meV more in the first or 8 meV in the second, and that gain is counted. One that runs out of steps may have up to 50 meV left. The size correction (after Kumagai and Oba) uses a static permittivity of 12.9.", "The remaining notes are on the crystal's structure and ground state.", "Without spin–orbit coupling, a narrow gap in r²SCAN+rVV10 of a compound of Sb, Te, Hg or Tl can be too wide as well as too narrow.", "With spin–orbit coupling a gap in r²SCAN+rVV10 is usually too narrow, so it needn't be nearer the real one than the gap without."], "caution": "Some of these results are doubtful; see the notes after them.", "structure": {"cell": {"a": 6.518, "c": 13.042}, "sites": [["Hg", "2a", 0, 0, 0], ["Cd", "2b", 0, 0, 0.5], ["Cd", "4d", 0, 0.5, 0.25], ["Te", "8i", 0.2494, 0.2494, 0.3747]], "relaxed_in": "r²SCAN+rVV10", "starting_structure": "a calculated one from the Alexandria database"}, "values": {"host_band_gap_eV": 1.47, "stable_charges": [2, 1, 0, -2], "further_charges_may_be_stable": true, "transition_levels": [{"charges": "+2/+1", "above_valence_band_eV": 0.25, "below_conduction_band_eV": 1.22}, {"charges": "+1/0", "above_valence_band_eV": 0.51, "below_conduction_band_eV": 0.96}, {"charges": "0/-2", "above_valence_band_eV": 1.38, "below_conduction_band_eV": 0.09}]}, "ground_state": {"method": "r²SCAN+rVV10", "program": "our DFT code", "energy_above_hull_meV_per_atom": 3, "magnetic_order": "none"}, "notes_on_the_results": {"notes": ["VASP then ran DD-RSH-CAM on five of the defect's structures and on the perfect cell, with the atoms held. Those are the states that were stable in r²SCAN or might become so, and the hybrid hasn't tested any other charge. The valence-band top is the perfect cell's highest level, moved by r²SCAN's step from its k-point to the true top, and the gap of 1.5 eV is DD-RSH-CAM's by our DFT code. These values leave out spin–orbit coupling, which narrows the ground state's gap by 0.25 eV. DD-RSH-CAM's share of exact exchange falls from 100% at short range to 12% at long range, which is the inverse of the crystal's electronic permittivity, and is half way between at 0.4 Å.", "As the Fermi level rises through the gap, the defect's charge goes from +2 to +1, then 0, then −2. (+2/+1) lies 0.25 eV above the valence-band top and 1.22 eV below the conduction-band bottom. (+1/0) lies 0.51 eV above the valence-band top and 0.96 eV below the conduction-band bottom. (0/−2) lies 1.38 eV above the valence-band top and 0.09 eV below the conduction-band bottom. It takes more than one electron at once, but there the charge −1 lies 0.06 eV higher, so near that a negative U isn't shown.", "Counting from the valence-band top, the study from r²SCAN+rVV10's energies, in HSE06's gap of 1.1 eV, has (+2/+1) at 0.09 eV; (+1/0) at 0.38 eV; (0/−2) at 1.13 eV. That puts (+2/+1) 1.05 eV, (+1/0) 0.77 eV and (0/−2) 0.01 eV below HSE06's conduction-band bottom.", "At a charge of +2, it has 4 Te at 2.97 Å, where Hg had 4 Te at 2.83 Å. At a charge of +1, with one unpaired electron and 87% of the atoms' spin on two Te, it has 4 Te at 2.93 to 3.38 Å, where Hg had 4 Te at 2.83 Å, and lies 0.6 Å off the site. At a charge of 0, it has 3 Te at 2.93 Å, where Hg had 4 Te at 2.83 Å (of which 1 Te is now 3.71 Å away), and lies 1.0 Å off the site. At a charge of −2, it has 2 Cd at 2.93 Å and 2 Te at 2.93 to 3.08 Å, where Hg had 4 Te at 2.83 Å (of which 2 Te are now 3.80 to 3.87 Å away), and lies 1.8 Å off the site, and one Te atom has moved 1.5 Å away from the defect's site.", "That near the valence-band top, and at so high a charge, (+2/+1) may not lie in the gap at all, given the error of the correction for the cell's size. That near the conduction-band bottom, and at so high a charge, (0/−2) may not lie in the gap at all, given the error of the correction for the cell's size.", "Places off the site weren't searched at a charge of +4, and so small an ion may lie lower at one. Only the nearest neighbours are listed, so longer bonds may be left out.", "Another form of this crystal is 1 meV per atom lower, so this one may be unstable to a distortion that this supercell can't hold."]}, "run_times": {"this_property": ["Our DFT code, r²SCAN DFPT permittivity and Born charges with their ground state (8 atoms, 147 k-points, further k-points of its own for the field's response): 2.8 min on 4 vCPUs (Intel Xeon 6975P-C).", "Our DFT code, RPA@r²SCAN dielectric matrix at one q-point with its ground state (8 atoms, 4 k-points, 1,156 empty bands, 150 eV screening cutoff): 22 s on 16 vCPUs (AMD EPYC).", "Our DFT code, DD-RSH-CAM single point (8 atoms, 75 k-points): 54 s on 16 vCPUs (AMD EPYC).", "Our DFT code, r²SCAN single point, 2 runs (8 atoms): 5 s (32 k-points) and 15 s (147 k-points) on 4 vCPUs (Intel Xeon 6975P-C).", "Our DFT code, r²SCAN single point with band energies, 3 runs (8 atoms, 75 k-points): from 7 s (bands at 4 k-points) to 22 s (bands at 61 k-points) on 4 vCPUs (AMD EPYC), summing to 49 s.", "Our DFT code, HSE06 single point (8 atoms, 75 k-points): 80 s on 16 vCPUs (Intel Xeon).", "Our DFT code, r²SCAN DFPT Γ-point phonons, permittivity and Born charges with their ground state (8 atoms, 147 k-points, further k-points of its own for the field's response): 69 s on 16 vCPUs (AMD EPYC).", "pydefect, finite-size charge corrections, 27 runs: 2 to 3 s each on 4 vCPUs, summing to 57 s.", "Its runs, timed or not, include those on the perfect crystal, and the semilocal search for the defect's structures."]}}